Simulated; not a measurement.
{"formula": "Sr8Pt2Au", "space_group": "C2/m", "property": "Mössbauer parameters", "of": {"nucleus": "197Au"}, "method": {"name": "r²SCAN", "program": "dft", "known_error": "Those of linear gold(I) were 11 to 38% too small, and those of square-planar gold(III) up to 1.9 mm/s off, most of all where the measured one is near zero."}, "notes": ["Spin–orbit coupling is left out, which can move the gradients at and beside Pt and Au. In our tests it moved some heavy elements' by next to nothing, and Bi's in Bi₂Se₃ by over half.", "The line was fitted to shifts from −1.47 to +2.45 mm/s, so one outside that range may be further off."], "structure": {"cell": {"a": 13.238, "b": 9.5, "c": 7.491, "beta": 107.1}, "sites": [["Sr", "4i", 0.1414, 0, 0.7454], ["Sr", "4i", 0.4256, 0, 0.2453], ["Sr", "8j", 0.1504, 0.209, 0.2678], ["Pt", "4i", 0.3098, 0, 0.5421], ["Au", "2a", 0, 0, 0]], "relaxed_in": "r²SCAN", "starting_structure": "a calculated one from the Alexandria database"}, "values": {"sites": {"Au": {"isomer_shift_mm_per_s": null, "quadrupole_splitting_mm_per_s": -0.96, "Vzz_1e21_V_per_m2": -8.62, "asymmetry": 0.55, "Vzz_axis": "along b"}}}, "ground_state": {"method": "r²SCAN", "program": "dft", "energy_above_hull_meV_per_atom": 34, "magnetic_order": "none"}, "notes_on_the_results": {"notes": ["The parameters are for atoms at rest. Velocities are for the γ ray of 77.3 keV. The splitting has the sign of eQVzz, for the ground level's tabulated quadrupole moment Q of +547 mb (Stone, IAEA, INDC(NDS)-0833, 2021).", "At Au the isomer shift comes out as +8.89 mm/s.", "By Löwdin's projections in the DFT code, Au's d orbitals hold 9.67 electrons, and dxy + dx²−y² − (dxz + dyz)/2 − dz² is −0.02, with z along the axis of Vzz. These counts move charge from anions to cations, so they compare only between sites with like neighbours, and to about 0.03 electron. A positive imbalance makes Vzz more positive, but uneven p orbitals, which aren't counted, often outweigh it.", "The isomer shift is against a source in Pt, from the density at the nucleus by a straight line that is fitted to the measured shifts of 12 sites. It misses those by nearly a fifth of their range, so the shift isn't given as a value."]}, "run_times": {"this_property": ["r²SCAN single point with electric field gradients (11 atoms, 441 k-points): 3.0 min on 4 vCPUs (Intel Xeon).", "r²SCAN single point with electric field gradients on a coarser k-mesh as a check (11 atoms, 196 k-points): 57 s on 4 vCPUs (Intel Xeon).", "r²SCAN single point (11 atoms, 196 k-points): 27 s on 16 vCPUs (Intel Xeon).", "Together these used 23 vCPU-minutes."]}}